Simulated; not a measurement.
{"film": "amorphous In–Ga–Zn oxide (In:Ga:Zn = 2:1:2)", "defect": "one H in an oxygen vacancy", "method": "Plane-wave PAW DFT in VASP 6.6.1, with the potentials In_d, Ga_d_GW, Zn, O and H, at 450 eV, in a periodic amorphous cell of about 72 metal atoms, made self-consistent at the one k-point (¼, ¼, ¼). Each run begins with a rough one in PBEsol, which in a charged cell gives a BRMIX warning, as it starts from neutral atoms. Every run is a single point at a structure that r²SCAN relaxed in our DFT code, in a cell that a learned potential had quenched. A defect's structure is a minimum from a search about one site. It needn't be the lowest there, nor its charge the stable one. The cell has one defect for about 100 O, and a uniform background cancels any charge. Its O are matched to the perfect film's by the least movement, which also names any vacant site, and a distance from the defect is from the nearest of that site and its H. r²SCAN and LAK are meta-GGAs, and HSE06 is a screened hybrid. A quadrupole coupling, as NMR sees it, is C_Q = eQV_zz/h, where V_zz is the largest principal value in size of the electric field gradient at the nucleus, with the atoms at rest and no spin. η is that tensor's asymmetry, from 0 to 1, and near 1 the sign of C_Q means little. Q is 2.85783 for ²H, −25.58 for ¹⁷O, 772 for ¹¹⁵In, 107 for ⁷¹Ga and 122 for ⁶⁷Zn, in mb (Pyykkö, Mol. Phys. 116, 1328, 2018), the last good to 8%. The cores are frozen, so their polarisation is left out. The atoms described are any H, any hydroxyl's O, the nearest metal to any H on metal and, where electrons are trapped, the nearby metal or pair of metals whose spheres gain most s electrons in r²SCAN. Beside an H, those must also match the metals that hold the electrons in our DFT code. If that leaves no O or no metal, the most changed one is added, which is that within 4 Å whose 1s level the defect moves most, up or down. In, Ga and Zn count as bonded to O within 2.65, 2.35 and 2.5 Å, and to H within 2.45, 2.2 and 2.25, and H to O within 1.3.", "film's_making": "The film is modelled by 7 cubic, periodic and stoichiometric cells of 161 atoms, with no surface and no hydrogen of their own. A learned potential cooled each from a melt, at 10 K/ps from 1,900 to 700 K, at no pressure. 1 more of this film's cells was dropped for beginning to crystallise. r²SCAN relaxed the cells to zero pressure, though a cube keeps a shear stress of about 1 GPa, and aged them: it put a vacancy (neutral, and +2) or a proton at each O, or a hydride beside each metal atom, relaxed, undid that and relaxed again, and kept any form that was over 0.04 eV lower with no O–O or metal–metal bond. A wider search can still find lower ones. A sputtered or ALD film isn't made so, and its structure may differ.", "known_errors": "Against PySCF's r²SCAN with all electrons in 11 small molecules, the gradients at In, Ga and Zn were on average 10 to 12% too small with the usual potentials, and 2 to 4% with semicore ones, which free the next s and p shells. With either they were about 4% too small at O, and 3% too large at H. In four cells of amorphous InGaZnO₄, semicore potentials raised In's by 10%, Ga's by 9% and Zn's by 4%. No value here is corrected for that. In five defects' cells with the usual potentials, a cutoff of 600 eV or four k-points moved an element's in r²SCAN by under 1% on average. No larger cell was tried, and no second code has repeated a film.", "lab_check": "Against seven measured couplings of Zn, Ga and O in crystalline oxides and hydroxides, r²SCAN's median miss was 20%, which misses our bar of 15%, LAK's 20% and HSE06's 18%. r²SCAN's were 20 to 26% too small at three Ga, 43% at the one Zn, and up to 17% too large at three O. With semicore potentials, which we tried afterwards, its median miss was 18%. We found none at In or H, or in a film.", "series": "Quadrupole couplings: single H atoms in oxygen vacancies in amorphous In–Ga–Zn oxide (In:Ga:Zn = 2:1:2)", "cell": {"name": "cell 5, site 157", "atoms_with_no_defect": "In28 Ga14 Zn28 O91", "side_Å": 12.76, "film's_density_g/cm³": 6.03}, "charge": "+1", "hydrogen_is": "H on metal", "metals_about_the_vacant_site_in_the_perfect_film": "InGaZn", "atoms_within_4_Å_of_the_defect_or_described_below,_by_their_numbers_in_this_cell,_xyz_in_Å": "the vacant site: -0.04 0.14 0.22; H 160: 0.00 0.00 0.00; Ga 32: -0.66 0.62 -1.32; In 12: 1.24 -1.75 0.31; Zn 47: 2.08 1.12 0.84; O 137: -1.97 1.77 -0.84; O 103: 1.00 -1.89 -1.73; O 78: 1.22 1.00 2.57; O 151: -1.64 -0.72 -2.31; O 106: 1.92 2.16 -0.75; O 107: 2.96 -0.62 0.50; O 138: 0.54 -2.25 2.11; O 97: 0.11 1.21 -2.87; Ga 35: -0.78 -2.34 -2.05; O 102: -0.23 3.23 1.28; In 9: 0.28 -0.62 3.42; Zn 42: -2.08 2.70 0.86; O 74: -1.57 -3.04 -0.57; O 98: -1.78 -1.34 2.88; O 76: -3.54 -0.73 0.99; Ga 39: -3.08 0.02 2.60; In 13: -2.56 -2.75 1.36", "nuclei": [{"nucleus": "²H of atom 160", "is": "an H on metal", "neighbours_(and_how_many_O_each_metal_has)": "Ga at 1.60 Å (3 O), In at 2.16 Å (4 O); nearest O at 2.75 and 2.78 Å", "C_Q_MHz": {"r²SCAN": 0.074, "LAK": 0.077, "HSE06": 0.075}, "η": {"r²SCAN": 0.12, "LAK": 0.12, "HSE06": 0.12}}, {"nucleus": "¹⁷O of atom 102", "is": "the most changed O within 4 Å", "neighbours_(and_how_many_O_each_metal_has)": "Ga at 1.83 Å (4 O), Zn at 1.91 Å (4 O), Zn at 1.97 Å (4 O)", "from_the_defect_Å": 3.27, "in_the_perfect_film": "Ga at 1.88 Å (4 O), Zn at 1.96 Å (4 O), Zn at 2.00 Å (4 O), Zn at 2.06 Å (4 O)", "moved_from_there_Å": 0.1, "in_the_perfect_film_in_r²SCAN": {"C_Q_MHz": 3.04, "η": 0.95}, "C_Q_MHz": {"r²SCAN": -4.26, "LAK": -4.07, "HSE06": -4.4}, "η": {"r²SCAN": 0.78, "LAK": 0.79, "HSE06": 0.76}}, {"nucleus": "⁷¹Ga of atom 32", "is": "the nearest metal to an H on metal", "neighbours": "O at 1.81, 1.82 and 1.93 Å; H at 1.60 Å; nearest metal Ga at 3.05 Å", "from_the_defect_Å": 1.6, "in_the_perfect_film": "O at 1.80, 1.83, 1.83 and 1.90 Å; nearest metal Zn at 2.95 Å", "moved_from_there_Å": 0.05, "in_the_perfect_film_in_r²SCAN": {"C_Q_MHz": -18.4, "η": 0.85}, "C_Q_MHz": {"r²SCAN": 23.8, "LAK": 23.7, "HSE06": 24.5}, "η": {"r²SCAN": 0.49, "LAK": 0.48, "HSE06": 0.48}}], "other_atoms_within_4_Å": {"columns": "the atom (and its neighbours), its distance from the defect in Å, C_Q in MHz in the perfect film in r²SCAN, the same here in r²SCAN, LAK and HSE06, and η here in r²SCAN", "rows": ["In 12 (4 O and 1 H, was 5 O) 2.16 191 -276 -275 -294 0.62", "Zn 47 (4 O) 2.41 -18.3 23.4 23.8 23.6 0.86", "O 137 (Ga2Zn) 2.75 3.26 4.67 4.28 4.88 0.43", "O 103 (In2GaZn) 2.75 3.57 4.57 4.31 4.70 0.35", "O 78 (In2Zn) 2.79 5.27 5.45 5.05 5.74 0.55", "O 151 (InGa2Zn) 2.92 1.27 1.32 1.16 1.41 0.65", "O 106 (InGaZn) 2.97 4.42 4.02 3.65 4.32 0.35", "O 107 (In2Zn2, was In2Zn) 3.06 2.28 -2.12 -1.95 -2.27 0.77", "O 138 (In3) 3.10 4.54 4.19 3.91 4.41 0.71", "O 97 (In2Ga) 3.11 4.85 4.93 4.57 5.19 0.19", "Ga 35 (4 O) 3.21 -14.7 -14.7 -14.8 -15.4 0.19", "In 9 (5 O) 3.30 -226 -126 -124 -131 0.75", "Zn 42 (4 O) 3.33 -20.2 10.6 10.7 10.8 0.96", "O 74 (In2Ga) 3.47 4.68 4.62 4.22 4.92 0.80", "O 98 (In3Ga) 3.51 2.96 2.66 2.56 2.73 0.67", "O 76 (In2Ga) 3.70 4.59 5.10 4.73 5.33 0.23", "Ga 39 (4 O) 3.86 27.0 27.0 27.0 28.0 0.12", "In 13 (5 O) 4.00 -142 179 174 189 0.18"]}, "run_times": ["r²SCAN ground state, with core levels and field gradients, in VASP, 2 runs (161 atoms): 551 to 564 s each on 16 vCPUs (AMD EPYC, Intel Xeon).", "LAK ground state, with core levels and field gradients, in VASP (161 atoms): 899 s on 16 vCPUs (Intel Xeon).", "HSE06 ground state, with core levels and field gradients, in VASP (161 atoms): 2,784 s on 16 vCPUs (Intel Xeon)."]}